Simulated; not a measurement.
{"formula": "CsNdMgTe3", "space_group": "Cmcm", "property": "band gap", "method": {"name": "HSE06, without phonons or spin–orbit coupling, but for the values that name the coupling", "program": "our DFT code", "known_error": "In our tests on six semiconductors with 4f electrons in the core, HSE06's gap was narrower than the measured one, mostly an edge of absorption, by 0.35 eV on average and by up to 0.6."}, "notes": ["Real 4f levels can lie within the gap, and absorb light below it.", "Coordinates of k are in the reciprocal axes of the conventional cell.", "The remaining notes are on the crystal's structure and ground state.", "Nd is calculated as trivalent, with its 4f electrons held in the core, so their moment and levels are left out. Its PAW file is pslibrary's, regenerated with an added f projector that was set by agreement with VASP.", "The ground state's values with spin–orbit coupling are our DFT code's without it, plus the changes that VASP finds in r²SCAN, since our DFT code can't add it with our PAW files that hold 4f electrons in the core."], "caution": "The crystal's structure or ground state is in some doubt; see the notes after the results.", "values": {"band_gap_eV": 2.27, "gap_type": "indirect", "valence_top_at": "Γ", "conduction_bottom_at": "zone-boundary point k = (0, 1, 0)", "least_direct_gap_eV": 2.41, "least_direct_gap_at": "zone-boundary point k = (0, 1, 0)", "band_gap_with_spin_orbit_eV": 2.04, "least_direct_gap_with_spin_orbit_eV": 2.17}, "structure": {"cell": {"a": 4.596, "b": 16.655, "c": 12.103}, "sites": [["Cs", "4c", 0, 0.2566, 0.25], ["Nd", "4a", 0, 0, 0], ["Mg", "4c", 0, 0.5398, 0.25], ["Te", "4c", 0, 0.9397, 0.25], ["Te", "8f", 0, 0.3734, 0.5555]], "relaxed_in": "r²SCAN+rVV10", "starting_structure": "a calculated one from the Alexandria database"}, "ground_state": {"method": "r²SCAN+rVV10", "program": "our DFT code", "energy_above_hull_meV_per_atom": 0, "band_gap_eV": 1.89, "band_gap_with_spin_orbit_eV": 1.66, "magnetic_order_without_4f_moments": "none"}, "notes_on_the_results": {"notes": ["The gap with spin–orbit coupling is HSE06's, less the 0.23 eV that the coupling takes from the gap in VASP's r²SCAN on this structure. That is only an estimate, and may be too wide, since VASP's band edges weren't searched for. The least direct gap with it is estimated in the same way. The coupling can't be added in our DFT code, since our PAW files with 4f electrons in the core are only scalar-relativistic.", "The remaining notes are on the crystal's structure and ground state.", "The ground state's band edges weren't searched for again with spin–orbit coupling, so its gap with that may be too wide."]}, "run_times": {"this_property": ["Our DFT code, HSE06 single point with band energies (12 atoms, 24 k-points, bands at 3 k-points): 3.4 min on 16 vCPUs (Intel Xeon)."]}}